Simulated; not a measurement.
{"material": "amorphous Hf₅₀Al₃₇Ta₁₃ oxide", "nominal_atomic_percent": {"Al": 12.85, "Hf": 17.36, "O": 65.28, "Ta": 4.51}, "how_its_cells_were_made": "The learned potential PET-MAD-S 1.6 cooled 6 melts of about 100 atoms (starting temperature 4100 to 4400 K) at 90 to 96 K/ps, with its pressure corrected to DFT's, to 45% of their starting temperature, and then to 300 K in a few ps. VASP, in r²SCAN+rVV10 without spin, then relaxed each glass's atoms and volume at 0 K. Springs kept the hot anions from pairing. So fast a quench leaves more disorder than a real glass has, and the composition may really crystallise or unmix.", "cell": "Number 1 of 6. One cell's values scatter about the glass's.", "atoms_in_the_cell": {"Al": 13, "Hf": 17, "O": 66, "Ta": 5}, "structure": {"method": "A learned potential's quench, last relaxed in r²SCAN+rVV10 by our DFT code.", "cubic_cell_side_angstrom": 10.488, "positions_angstrom": {"Al": [[8.2, 4.89, 5.72], [10.46, 0.17, 6.11], [2.88, 3.78, 3.33], [1.88, 5.93, 7.68], [5.05, 2.33, 4.29], [2.95, 2.07, 1.1], [0.78, 1.45, 3.62], [7.19, 10.3, 3.44], [7.88, 8.76, 5.41], [3.36, 7.15, 9.51], [4.39, 10.09, 9.72], [5.09, 1.77, 7.5], [6.29, 6.29, 4.32]], "Hf": [[10.3, 7.81, 9.87], [1.56, 5.44, 1.23], [4.3, 0.22, 2.8], [9.72, 4.16, 8.86], [2.91, 10.38, 6.12], [0.64, 3.61, 5.94], [7.45, 9.18, 0.83], [2.77, 6.89, 4.8], [1.75, 9.52, 1.4], [9.88, 7.76, 2.89], [4.45, 4.35, 6.49], [7.91, 1.93, 6.08], [7.46, 6.23, 10.15], [4.56, 7.5, 1.73], [0.3, 0.88, 9.07], [8.55, 1.89, 1.04], [2.57, 3.3, 8.97]], "O": [[9.75, 2.44, 10.0], [8.15, 8.63, 3.59], [3.37, 5.22, 8.39], [7.12, 8.83, 7.16], [9.49, 5.96, 9.8], [9.67, 9.1, 5.66], [3.26, 8.84, 2.61], [8.16, 0.21, 2.04], [1.24, 0.12, 7.4], [3.42, 8.74, 5.28], [8.83, 7.71, 1.12], [10.2, 5.44, 2.25], [7.75, 4.2, 9.52], [4.17, 0.29, 8.05], [6.33, 7.84, 5.19], [0.67, 7.26, 4.45], [9.18, 0.54, 7.51], [8.61, 6.67, 6.03], [0.95, 7.52, 1.26], [8.71, 3.68, 7.03], [6.21, 7.57, 0.64], [7.94, 3.72, 1.65], [6.77, 1.13, 7.78], [4.47, 7.86, 8.25], [5.9, 5.13, 0.51], [6.4, 5.3, 5.88], [10.14, 8.27, 7.95], [0.18, 5.44, 7.35], [4.0, 2.37, 2.66], [2.43, 5.56, 3.18], [6.06, 1.19, 3.37], [2.09, 3.57, 1.69], [4.84, 6.55, 3.4], [0.18, 9.53, 2.62], [0.73, 2.83, 7.89], [0.7, 9.71, 10.16], [7.84, 3.33, 4.59], [1.91, 1.67, 10.03], [6.66, 1.94, 0.29], [5.78, 2.43, 5.94], [3.97, 0.9, 4.79], [8.74, 0.15, 10.08], [1.63, 7.0, 9.17], [5.49, 3.43, 8.24], [3.42, 2.62, 7.18], [9.88, 2.37, 2.71], [4.03, 3.03, 10.37], [5.86, 9.39, 2.37], [3.4, 6.25, 0.61], [1.94, 0.9, 2.28], [4.27, 3.92, 4.53], [7.8, 5.72, 3.62], [9.9, 4.7, 4.88], [3.92, 0.49, 0.77], [1.31, 0.21, 4.88], [1.81, 7.33, 6.62], [1.63, 2.9, 4.31], [9.97, 1.78, 5.41], [4.3, 6.38, 6.11], [7.58, 0.09, 5.16], [1.17, 4.48, 9.87], [6.17, 9.94, 9.77], [6.65, 6.28, 8.34], [2.31, 4.87, 6.08], [8.12, 8.31, 9.47], [3.51, 8.7, 10.43]], "Ta": [[5.79, 7.28, 7.06], [10.35, 7.37, 6.33], [7.7, 10.09, 8.51], [8.99, 4.2, 3.1], [5.97, 3.52, 10.1]]}}, "density": {"method": "The volume that VASP's r²SCAN+rVV10 gave after the learned potential's quench.", "known_error": "It was 4% from the measured density (root mean square) in 45 oxide glasses and dense films.", "g_per_cm3": 7.69}, "thermal_conductivity": {"method": "Calculated by the harmonic theory of Allen and Feldman, in r²SCAN+rVV10 without spin, by our plane-wave PAW DFT code. That relaxed the cell's atoms again at its volume, to 0.003 eV/Å, and found its force constants by perturbation theory, at 500 eV and Γ. They were interpolated to 4×4×4 wavevectors, with the long-ranged forces of the Born charges. A mode's diffusivity sums its couplings to the others by the heat flux, and we gave that sum's delta function a Gaussian's standard deviation of 1.3 meV, which is four spacings of the lower half of the modes. The modes have Bose–Einstein statistics, and the structure is frozen at every temperature. Anharmonicity, the long free paths of sound waves, any electrons' heat and a film's interfaces are left out.", "known_error": "It usually reads low, and it failed its check on films. For about 55 bulk oxide glasses at room temperature, it gave a median 0.8 of the measured value, and 0.65 to 1.1 for eight in ten. About a quarter of those were measured as diffusivities, which we multiplied by our own heat capacities. For 19 oxide and nitride films the median was 0.8 too, but that range was 0.5 to 1.6, and it predicted the changes between one laboratory's films no better than assuming none. In–Zn and In–Ga–Zn oxides read 0.45 to 0.75, and no oxide of Hf or Zr could be checked. Other temperatures are nearly unchecked, and the cold values can be much lower still, as Si₃N₄'s was at 100 K.", "at_300_k_w_per_m_k": 0.875, "along_x_y_and_z_at_300_k_w_per_m_k": [0.863, 0.882, 0.88], "by_temperature_w_per_m_k": {"100 K": 0.382, "150 K": 0.554, "200 K": 0.693, "250 K": 0.798, "300 K": 0.875, "400 K": 0.974, "500 K": 1.03, "600 K": 1.06}}, "dielectric_response": {"method": "Perturbation theory in r²SCAN+rVV10 by our DFT code, on a shifted 2×2×2 mesh, with the ions' part from the harmonic modes at Γ. One soft mode can dominate that part in a cell.", "known_error": "These weren't themselves checked against measurements. In 356 oxide cells both constants were a median 2% above those of a method in VASP, whose static constant erred by about 25% against measured oxides. That one was 1.6 to 1.8 times too high for five of nine films with much La or Zr, and only 0.4 to 0.6 of the four highest measured constants, those of Nb₂O₅, SrTa₂O₆, LaLuO₃ and a bismuth borate.", "electronic_dielectric_constant": 4.03, "static_dielectric_constant": 17.8, "mean_born_charges_e": {"Al": 3.07, "Hf": 4.95, "O": -2.32, "Ta": 5.77}}, "run_times": ["r²SCAN+rVV10 relaxation, perturbation theory with a field and Allen–Feldman sums in our DFT code (101 atoms): 606 s on 16 vCPUs (AMD EPYC)."]}